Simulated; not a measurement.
{"title": "A matched pair for the selective deposition of Ru: Ru(acac)₂(CO)₂, with SiMe₂(NMe₂)₂ as the inhibitor, on TiN(100) and on Si₃N₄", "precursor": "Ru(acac)₂(CO)₂ [bis(acetylacetonato)dicarbonylruthenium]", "inhibitor": "SiMe₂(NMe₂)₂ [bis(dimethylamino)dimethylsilane]", "co-reactant": "H₂ [hydrogen]", "series": ["Selective deposition: each precursor, after SiMe₂(NMe₂)₂ [bis(dimethylamino)dimethylsilane], on two surfaces. The first is bare TiN(100), and the second is amorphous Si₃N₄ with 4.3 NH₂ and 4.3 NH per nm²", "Selective deposition: Ru(acac)₂(CO)₂ [bis(acetylacetonato)dicarbonylruthenium], after each inhibitor, on two surfaces. The first is bare TiN(100), and the second is amorphous Si₃N₄ with 4.3 NH₂ and 4.3 NH per nm²"], "method": "Plane-wave PAW DFT, on periodic slabs. Learned potentials quenched any glass and proposed the poses and paths, and r²SCAN+rVV10 refined the lowest, so it gives the structures, bond lengths and charges. The other functionals' energies are single points on those structures, with hybrids only where the slab has a gap. A lower pose or path may exist, and only a few sorts of first reaction were searched. On a layer those were up to three sorts at what is left of the surface, and one attack on the inhibitor.", "known_errors": "Such calculations failed our test of whether they predict a measured selectivity. A kinetic rule, which we fixed beforehand, turned their energies into a call of growth on one surface, on the other, or with no selectivity. It was right for 22 of 50 published cases (44%), where always saying “no selectivity” is right for 25. Of the 25 selective cases it got 6 and had 3 backwards, and it called 9 of the other 25 selective. Where all the functionals agreed it was right for 19 of 38. On 24 further cases it got 11, as does that same guess. This tests the slabs, the energies and that rule together, and says nothing of any one energy's accuracy. The simpler comparisons of rates that are given here weren't tested themselves, and neither they nor the methods' agreement should be read as a forecast of whether or where a film grows. Each surface is one small, ideal patch, which is taken to stay as it is. A rate is that of the most reactive site that was found, however scarce, so a face with few such sites can seem as reactive as one with many. Steps, grain boundaries, dirt, later reactions, the precursor's decomposition in the gas and the growth of nuclei are left out, so a ratio of first steps' rates isn't a film's selectivity. This method's transition states missed our check against measurements: r²SCAN+rVV10 put 18 of 19, mostly of small molecules on silicon and metals, lower against the gas than experiments do, and was off by 0.38 eV on average (76% of their mean size, or 3.7 decades in a rate at 250 °C), and rev-vdW-DF2 by 0.30 eV (59%). A second check judged r²SCAN+rVV10's mean errors by pass marks that we fixed beforehand. Its measurements are mostly of small molecules, and its desorptions mostly of weakly bound ones, near 200 K. The 55 free-energy barriers to desorption from metals were 22% off, mostly too high, which passes, but is no better than guessing one value for all (rev-vdW-DF2 was 30% off, mostly too low, and misses). Without Au and Ag r²SCAN+rVV10's error is 32%, which would miss. The 31 on bare oxides and graphite were 18% off, which passes (rev-vdW-DF2 was 29% off, and misses). The 20 prefactors of desorption were 1.5 decades off, mostly too high, which only just passes, but is no better than guessing one value for all. The 16 free-energy barriers to a first reaction on metals were 26% off, mostly too low, which misses (rev-vdW-DF2 was 26% off, mostly too low, and misses). The 14 free-energy barriers to a layer's decomposition on metals were 51% off, mostly too high, which misses, and is no better than guessing one value for all (rev-vdW-DF2 was 50% off, and misses). The worst was four times too high, in a perfect layer that left its fragments no free site, and 3 more layers gave no value. The 10 chances that a precursor reacts at a collision were 4.2 decades off, too high in 8, which misses, and is no better than guessing one value for all (rev-vdW-DF2 was 4.0 decades off, too high in 8, and misses). About half of those references are our estimates from the dose that saturates a face, whereas the calculation is for its best site. The 12 chances that H₂ or CH₄ reacts at a collision with a metal were 1.6 decades off, too high in 12, which passes (rev-vdW-DF2 was 1.0 decades off, too high in 10, and passes). The 43 full layers' densities were 27% off, which misses. On metals the outcome was right for 42 of 43 molecules that react on heating, and 18 of 27 that leave whole, which misses. Another 5 of its slowest cases hadn't ended. No rate was checked for a precursor of Mo, Ru or Hf, on a native oxide, or for any precursor on a layer. The Si₃N₄ slab isn't in its lowest form. The values here count from the slab as it was prepared, unless they say otherwise.", "definitions": "Energies are electronic ones, in eV, with no zero-point term. A binding energy, a top and a reaction energy count from the surface and the molecule apart, and are negative where they lie lower. A reaction's top is its highest saddle, or what stands in for one, and its products may lie higher still. Its barrier is that top above the whole molecule's bound state, as it's given. No barrier was searched between that state and the gas or a path's start, so the desorption barrier is taken as the binding's size. A reaction's values are those of the site where its path was followed, and its product may lie lower at another. A table of the fastest reaction's rates takes each method's own fastest at each temperature. But on a layer each reaction's way in from the gas was followed too, and gives the top where it's the harder step. A layer's loss counts from the intact layer, with any co-reactant apart. It's that of one of the better-held molecules, so a weaker one may go sooner, and the last ones later. A method that has no value for it is given r²SCAN+rVV10's in the fates. Those and the uptakes are a freshly dosed layer's, before any co-reactant. A star marks what is bound to the surface, and ·H a molecule or ligand that has taken up a hydrogen.", "rates": {"about": "Rates are by transition-state theory, from each named method's energies on r²SCAN+rVV10's structures, with a value for each temperature. The spread is the range of the methods' logarithms. rev-vdW-DF2 and optB88-vdW are close kin, so their agreement shows little. Gases are ideal, with their translation, rigid rotation, symmetry number and spin. Calculated vibrations are r²SCAN+rVV10's harmonic ones, of the whole molecule and of the surface's light atoms that it engages. A small imaginary one counts as real, and any under 50 cm⁻¹ is raised to that. Estimated vibrations come from a rule of ours, which turns a gas's rigid motions into soft vibrations and is fitted to calculated ones, so their prefactors are only typical ones. On 919 calculated states, most of them outside that fit, it misses the free energy's thermal part by 12% on average (about 13-fold in a rate at 280 °C), and by far more with bulky ligands, so it's shifted to match a like calculated state where there is one. For a bulky precursor that is bonded or reacting on an insulator's layer, that shift instead comes from fits of ours to how tightly its structure is held, made on about 4,000 calculated states. With each face left out in turn, they miss those states' thermal part by 5% on average (about threefold in a rate at 250 °C). They're less sure in the most crowded states, and at a top that is no saddle. On a conductor's layer the same fits are used, and are less sure, since they were made on insulators. They're corrected there by half of their mean miss on the clean face, for that precursor or else for others. Every site is taken to cover 0.2 nm², to match the calculated one, to ignore its neighbours and to trap each molecule that strikes it while it's empty. Desorption follows from that by detailed balance. “At once” marks a constant over kT/h, about 10¹³ s⁻¹, where this theory fails and no spread is given. A reaction's rate is how fast an unreacted site is converted for good, if that were its only reaction. A product can fall back until its by-product leaves, or until a further step uses it up, which is assumed to take a second. Only the time that a site spends unreacted is counted, so a rate can exceed that step's. A layer's group that leaves as a molecule counts as lost only once it's in the gas. An H atom that splits off an arriving molecule on a metal is assumed not to return. The rate includes the wait for a molecule, so it can't exceed the collisions, and methods that all reach that limit may still differ on the barrier. Tunnelling, other conformers and a weakly bound molecule's free gliding are left out, so the spread isn't the whole error. These are single steps on an ideal face, and not rates of growth.", "celsius": [150, 250, 350], "pressures_Pa": {"precursor": 10, "inhibitor": 100, "co-reactant": 100}}, "surfaces": {"TiN(100)": {"is": "bare TiN(100)", "work_function_eV": {"r²SCAN+rVV10": 2.78}}, "Si₃N₄": {"is": "amorphous Si₃N₄ with 4.3 NH₂ and 4.3 NH per nm²", "note": "This is one patch of 1.2 nm² of one glass, whose sites differ from each other and from other patches'. Its top has tetrahedra that share an edge, which may be unusually reactive.", "slab's_band_edges_from_the_vacuum_eV": {"r²SCAN+rVV10": {"highest_filled": -4.53, "lowest_empty": -0.76}, "HSE06-D3(BJ)": {"highest_filled": -5.15, "lowest_empty": -0.75}}}}, "precursor_on_the_clean_surfaces": {"Si₃N₄": {"doubts": ["Some of these results are doubtful; see the notes after them."], "whole_molecule": {"held_by": "3 hydrogen bonds between its O and the face's H", "shortest_distances_Å": {"its O to the face's H": 2.22}, "bader_charge_of_the_bound_molecule_e": -0.04, "binding_energy_eV": {"r²SCAN+rVV10": -1.04, "rev-vdW-DF2": -0.86, "optB88-vdW": -1.21, "HSE06-D3(BJ)": -1.15, "ωB97M-V": -1.18, "spread": "0.35 eV (34%)"}, "vibrations": "calculated", "desorption": {"log10_prefactor_per_second_at_250_C": 19.6, "log10_rate_constant_per_second": {"r²SCAN+rVV10": [8.4, 10.6, 12.0], "rev-vdW-DF2": [10.5, 12.3, "at once"], "optB88-vdW": [6.4, 10.6], "HSE06-D3(BJ)": [7.1, 9.5, 11.1], "ωB97M-V": [6.7, 9.2, 10.8]}}}, "fastest_reaction_by_r²SCAN+rVV10_at_250_C": {"equation": "N–H* + Ru(acac)₂(CO)₂ → N–Ru(acac)(CO)₂* + Hacac", "doubts": ["Some of these results are doubtful; see the notes after them."], "sort": "exchange of its acac with the face's N–H", "lengths_at_its_top_Å": {"N–H, parting": 1.01, "H–O, forming": 2.15, "Ru–N, forming": 2.83}, "reaction_energy_with_the_by_product_in_the_gas_eV": {"r²SCAN+rVV10": 1.17, "rev-vdW-DF2": 1.06, "optB88-vdW": 0.96, "HSE06-D3(BJ)": 0.88, "ωB97M-V": 1.21, "spread": "0.33 eV (28%)"}, "desorption_barrier_of_the_by_product_eV": {"r²SCAN+rVV10": 1.16, "rev-vdW-DF2": 0.92, "optB88-vdW": 1.17, "HSE06-D3(BJ)": 1.04, "ωB97M-V": 1.27, "spread": "0.35 eV (30%)"}, "vibrations": "calculated", "log10_prefactor_per_second_at_250_C": 12.5, "notes_on_the_results": {"doubts": ["Its saddle is very loose, or another motion's."]}}, "other_reactions": [{"equation": "Ru(acac)₂(CO)₂ → RuC₁₂H₁₄O₆*, with new covalent bonds", "r²SCAN+rVV10": {"reaction_energy_eV": -0.84}}, {"equation": "Ru(acac)₂(CO)₂ → Ru(acac)₂(CO)* + CO", "doubts": ["Some of these results are doubtful; see the notes after them."], "r²SCAN+rVV10": {"reaction_energy_with_the_by_product_in_the_gas_eV": 0.08}, "notes_on_the_results": {"doubts": ["Its saddle is very loose, or another motion's."]}}], "notes_on_the_results": {"doubts": ["D3's coefficients for Ru switch near these structures, by a step of about 0.10 eV for each such atom, so HSE06-D3(BJ)'s values are less sure."]}}}, "inhibitor_on_the_clean_surfaces": {"TiN(100)": {"whole_molecule": {"held_by": "2 bonds between its N and the face's Ti", "shortest_distances_Å": {"its N to the face's Ti": 2.5}, "its_most_stretched_bond": "Si–N, by 4%", "bader_charge_of_the_bound_molecule_e": -0.07, "binding_energy_eV": {"r²SCAN+rVV10": -1.43, "rev-vdW-DF2": -1.17, "optB88-vdW": -1.4, "spread": "0.26 eV (18%)"}, "vibrations": "calculated", "desorption": {"log10_prefactor_per_second_at_250_C": 20.5, "log10_rate_constant_per_second": {"r²SCAN+rVV10": [4.8, 7.8], "rev-vdW-DF2": [7.9, 10.3, 11.9], "optB88-vdW": [5.2, 8.2, 10.1]}}}, "fastest_reaction_by_r²SCAN+rVV10_at_250_C": {"equation": "SiMe₂(NMe₂)₂ → SiMe₂(NMe₂)* + NMe₂*", "doubts": ["Some of these results are doubtful; see the notes after them."], "sort": "scission of its Si–NMe₂ bond", "lengths_at_its_top_Å": {"Si–N, parting": 2.28}, "bader_charge_of_the_gas's_atoms_at_its_end_e": 0.17, "reaction_energy_eV": {"r²SCAN+rVV10": -1.52, "rev-vdW-DF2": -1.19}, "vibrations": "calculated", "log10_prefactor_per_second_at_250_C": 11.1, "notes_on_the_results": {"doubts": ["Its reaction energy is that of a lower form of the product, to which no way was calculated."]}}, "other_reactions": [{"equation": "SiMe₂(NMe₂)₂ → C₆H₁₇N₂Si* + H*, by C–H scission, with the H going to the face's N", "r²SCAN+rVV10": {"reaction_energy_eV": -0.26}, "notes_on_the_results": {"doubts": ["At 250 °C its product mostly falls back."]}}, {"equation": "SiMe₂(NMe₂)₂ → C₆H₁₇N₂Si* + H*, by C–H scission, on the face's metal atoms", "r²SCAN+rVV10": {"reaction_energy_eV": -1.25}}]}, "Si₃N₄": {"whole_molecule": {"held_by": "1 hydrogen bond between its N and the face's H", "shortest_distances_Å": {"its N to the face's H": 2.31}, "bader_charge_of_the_bound_molecule_e": 0.0, "binding_energy_eV": {"r²SCAN+rVV10": -0.75, "rev-vdW-DF2": -0.66, "optB88-vdW": -0.92, "HSE06-D3(BJ)": -0.81, "ωB97M-V": -0.87, "spread": "0.26 eV (35%)"}, "vibrations": "calculated", "desorption": {"log10_prefactor_per_second_at_250_C": 18.2, "log10_rate_constant_per_second": {"r²SCAN+rVV10": [10.6, 12.0, 13.0], "rev-vdW-DF2": [11.7, 12.9, "at once"], "optB88-vdW": [8.6, 10.4, 11.7], "HSE06-D3(BJ)": [9.9, 11.5, 12.5], "ωB97M-V": [9.2, 11.0, 12.1], "spread": [3.1, 2.5, null]}}}, "fastest_reaction_by_r²SCAN+rVV10_at_250_C": {"equation": "N–H* + SiMe₂(NMe₂)₂ → N–SiMe₂(NMe₂)* + HNMe₂", "sort": "exchange of its NMe₂ with the face's N–H", "lengths_at_its_top_Å": {"N–H, parting": 1.69, "H–N, forming": 1.07, "Si–N, forming": 2.45}, "reaction_energy_with_the_by_product_in_the_gas_eV": {"r²SCAN+rVV10": -0.47, "rev-vdW-DF2": -0.41, "optB88-vdW": -0.56, "HSE06-D3(BJ)": -0.62, "ωB97M-V": -0.55, "spread": "0.21 eV (45%)"}, "desorption_barrier_of_the_by_product_eV": {"r²SCAN+rVV10": 0.43, "rev-vdW-DF2": 0.41, "optB88-vdW": 0.52, "HSE06-D3(BJ)": 0.48, "ωB97M-V": 0.45, "spread": "0.11 eV (26%)"}, "vibrations": "calculated", "log10_prefactor_per_second_at_250_C": 11.3}}}, "inhibitor_layers": {"TiN(100)": {"form": "a layer of SiC₄H₁₂N and C₂H₆N from SiMe₂(NMe₂)₂, held by Si–N and N–Ti bonds (SiMe₂(NMe₂)₂ → SiC₄H₁₂N* + C₂H₆N*)", "molecules_in_the_cell": 2, "molecules_per_nm2": 1.1, "height_Å": 4.0, "bonds_to_the_face_of_its_largest_fragment": {"Si–N": {"for_each_molecule": 1.0, "mean_Å": 1.73}, "N–Ti": {"for_each_molecule": 1.0, "mean_Å": 2.36}}, "share_of_the_face_hidden_from_above": 0.72, "widest_opening_from_above_Å": 2.9, "widest_opening_with_one_missing_Å": 9.0, "energy_of_adding_the_first_eV": {"r²SCAN+rVV10": -1.53, "rev-vdW-DF2": -1.19, "optB88-vdW": -1.41, "spread": "0.34 eV (22%)"}, "loss_by_heat": {"equation": "C₄H₁₂NSi* → CH₃* + C₃H₉NSi*", "doubts": ["Only the scission of one of each molecule's Si–C bonds was searched. Its other bonds may part far sooner.", "Some of these results are doubtful; see the notes after them."], "reaction_energy_eV": {"r²SCAN+rVV10": 1.44, "rev-vdW-DF2": 1.49, "optB88-vdW": 1.44, "spread": "0.05 eV (3%)"}, "vibrations": "calculated and estimated", "log10_rate_of_crossing_its_top_per_molecule_per_second": {"r²SCAN+rVV10": [-7.1, -3.3, -0.7], "rev-vdW-DF2": [-7.4, -3.5, -0.9], "optB88-vdW": [-7.6, -3.6, -1.0], "spread": [0.5, 0.3, 0.3]}, "notes_on_the_results": {"doubts": ["By r²SCAN+rVV10 at 250 °C its product mostly falls back, so its rate of crossing is an upper limit on its decomposing by this path.", "In C₄H₁₂NSi* → CH₃* + C₃H₉NSi* nothing was followed to the gas. Its products lie where the path ended, which may be far above their lowest places. So the molecule may decompose nearly as fast as it crosses that top."]}}, "loss_by_H₂": {"equation": "C₄H₁₂NSi* + H₂ → C₄H₁₃NSi + H*", "reaction_energy_with_the_by_product_in_the_gas_eV": {"r²SCAN+rVV10": 2.09, "rev-vdW-DF2": 1.86, "optB88-vdW": 2.05, "spread": "0.23 eV (11%)"}, "vibrations": "calculated", "log10_rate_per_molecule_per_second": {"r²SCAN+rVV10": [-24.6, -19.1, -15.4], "rev-vdW-DF2": [-23.7, -18.4, -14.8], "optB88-vdW": [-23.7, -18.4, -14.8], "spread": [0.9, 0.7, 0.6]}, "notes_on_the_results": {"doubts": ["Bonds other than its own changed too, and the energies include that."]}}}, "Si₃N₄": {"no_layer": "No layer was built, since by r²SCAN+rVV10 the whole molecule leaves within a second even at 100 °C, and no reaction that was found would leave a lasting product within an hour at 1 kPa and up to 400 °C."}}, "precursor_on_a_full_layer": {"TiN(100)": {"note": "These take the layer as given, though r²SCAN+rVV10 doesn't show it to stay at 350 °C.", "cell": "1.78 nm², with 214 atoms in the slab and its layer, 2×2 k-points and a cutoff of 540 eV", "not_searched": ["The clean face's reaction Ru(acac)₂(CO)₂ → Ru(acac)(CO)₂* + acac* wasn't searched here."], "whole_molecule": {"held_by": "bonding of its O to the face's Ti", "height_of_its_Ru_above_the_undisturbed_layer's_highest_heavy_atom_Å": 2.1, "bader_charge_of_the_bound_molecule_e": -0.23, "binding_energy_eV": {"r²SCAN+rVV10": -1.05, "rev-vdW-DF2": -0.83, "optB88-vdW": -1.21, "spread": "0.38 eV (36%)"}, "vibrations": "estimated", "desorption": {"log10_prefactor_per_second_at_250_C": 19.3, "log10_rate_constant_per_second": {"r²SCAN+rVV10": [7.1, 9.5, 11.0], "rev-vdW-DF2": [11.6, 12.9], "optB88-vdW": [5.2, 7.9, 9.7]}}}, "other_reactions": [{"equation": "Ru(acac)₂(CO)₂ → C₁₂H₁₃O₆Ru* + H*, by C–H scission, with the H going to the face's N", "r²SCAN+rVV10": {"reaction_energy_eV": 0.15}, "notes_on_the_results": {"doubts": ["At 250 °C its product mostly falls back."]}}]}}, "precursor_on_a_layer_with_one_molecule_missing": {"TiN(100)": {"note": "These take the layer as given, though r²SCAN+rVV10 doesn't show it to stay at 350 °C.", "cell": "1.78 nm², with 187 atoms in the slab and its layer, 2×2 k-points and a cutoff of 540 eV", "not_searched": ["No further reaction was searched, since in the learned potential the precursor reacts freely with the face itself."], "whole_molecule": {"held_by": "bonding of its O to the face's Ti and bonding of its C to the face's Ti", "shortest_distances_Å": {"its O to the face's Ti": 1.87}, "height_of_its_Ru_above_the_undisturbed_layer's_highest_heavy_atom_Å": -0.2, "bader_charge_of_the_bound_molecule_e": -2.3, "binding_energy_eV": {"r²SCAN+rVV10": -4.27, "rev-vdW-DF2": -3.48, "optB88-vdW": -4.0, "spread": "0.79 eV (19%)"}, "vibrations": "estimated", "desorption": {"log10_prefactor_per_second_at_250_C": 22.6, "log10_rate_constant_per_second": {"r²SCAN+rVV10": [-27.6, -18.0, -11.5], "rev-vdW-DF2": [-18.2, -10.4, -5.1], "optB88-vdW": [-24.4, -15.4, -9.3], "spread": [9.4, 7.6, 6.4]}}}, "fastest_reaction_by_r²SCAN+rVV10_at_250_C": {"equation": "Ru(acac)₂(CO)₂ → C₁₂H₁₃O₆Ru* + H*, by C–H scission, with the H going to the face's N", "doubts": ["Some of these results are doubtful; see the notes after them."], "sort": "scission of one of its C–H bonds at the face's N", "lengths_at_its_top_Å": {"C–H, parting": 1.51, "H–N, forming": 1.26}, "reaction_energy_eV": {"r²SCAN+rVV10": -3.33, "rev-vdW-DF2": -2.55, "optB88-vdW": -3.02, "spread": "0.78 eV (23%)"}, "vibrations": "estimated", "log10_prefactor_per_second_at_250_C": 12.2, "notes_on_the_results": {"doubts": ["By r²SCAN+rVV10 at 250 °C its product mostly falls back, so its rate rests on the assumed further step, and would be higher if that is quicker."]}}}}, "comparison": {"about": "These are calculated steps on ideal slabs, and no forecast of whether or where a film grows, even where the methods agree. A rule that we built on such steps called 22 of 50 published cases of selective deposition rightly (44%), where always saying “no selectivity” gets 25. What follows comes from the same states as the rates above. The precursor's uptake is how often an empty site gains it for at least a second. Where the bound molecule stays that long, every collision is assumed to count, less any that a calculated saddle before that state turns back. Otherwise it's the collisions times the chance of its likeliest reaction that leaves its central atom there. It has a range where a product can fall back or carry that atom off, or where the whole molecule, if it ignored its neighbours, would fill most sites but leaves within a second, as the further step that uses that state up takes a second or no time. Where r²SCAN+rVV10 has a by-product leave within that second, its calculated exit is the further step, and gives no range. By our own criterion the inhibitor stays where a lone molecule takes the layer's form within 100 s at 100 Pa, and then can't return to the gas within a second. A form that loses an H to a metal, or an acidic one to a bare metallic nitride's N or a metal's adsorbed O (whose hop to the metal is assumed), stays instead unless it's over 0.2 eV uphill in free energy, with that H adsorbed or gone as H₂ at 0.1 Pa, and always where we lack the H's energy. The layer is then taken to be complete, unless heat removes one of its molecules, or takes one over the top of a scission on a metal (other than a β hydrogen's), within a second, which may only thin it, and the precursor then has no rate. Nor has it where a form that wouldn't last crosses such a top, or loses one of two fragments other than H, sooner than it returns to the gas. Otherwise, where no form stays the surface is taken to be clean, though a few molecules may still break there, and where only another form does, whose layer wasn't calculated, the precursor has no rate. A layer is full by our own cut-off on what a further molecule gains, and a missing molecule's site is as it was before the inhibitor came. Further bonds, cross-links and reactions of a molecule's leftover ligands are left out, and only a few sorts of loss were searched. A form that has given off a by-product is assumed not to return, though on a hydroxylated oxide it might, by taking a neighbouring OH's proton.", "the_inhibitor's_fate": {"TiN(100)": {"note": "These leave out a possible way of decomposing, which wasn't searched.", "r²SCAN+rVV10": ["stays", "stays", "doesn't stay"], "rev-vdW-DF2": ["reacts too slowly to stay", "doesn't stay", "doesn't stay"], "optB88-vdW": ["stays", "stays", "doesn't stay"]}, "Si₃N₄": {"r²SCAN+rVV10": ["reacts too slowly to stay", "reacts too slowly to stay", "reacts too slowly to stay"], "rev-vdW-DF2": ["reacts too slowly to stay", "reacts too slowly to stay", "reacts too slowly to stay"], "optB88-vdW": ["reacts too slowly to stay", "reacts too slowly to stay", "reacts too slowly to stay"], "HSE06-D3(BJ)": ["reacts too slowly to stay", "reacts too slowly to stay", "reacts too slowly to stay"], "ωB97M-V": ["reacts too slowly to stay", "reacts too slowly to stay", "reacts too slowly to stay"]}}, "log10_of_the_precursor's_uptake_on_TiN(100)_over_that_on_Si₃N₄": {"without the inhibitor": {"r²SCAN+rVV10": [14.4, 12.2, 10.9], "rev-vdW-DF2": [13.9, 12.5, 11.6], "optB88-vdW": [11.7, 10.1, 9.0], "spread": [2.7, 2.4, 2.6]}}, "at_250_C": {"the inhibitor": "By r²SCAN+rVV10, on TiN(100) the inhibitor stays, and on Si₃N₄ it reacts too slowly to stay. On TiN(100) the layer may decompose far sooner than calculated, by a scission that wasn't searched. On TiN(100) each of its molecules keeps a reactive group on its Si, whose further reactions are left out. By rev-vdW-DF2, on TiN(100) it doesn't stay.", "without the inhibitor": "By r²SCAN+rVV10, on TiN(100) the precursor binds by 3.7 eV and stays, and is assumed to be taken up at every collision, which is an upper limit, as any barrier on its way in is left out. On TiN(100) its bound state already has a bond far longer than in the gas, and so is partly reacted. On Si₃N₄ the precursor is taken up by reacting (N–H* + Ru(acac)₂(CO)₂ → N–Ru(acac)(CO)₂* + Hacac), at about 10^-8 s⁻¹. On Si₃N₄ that reaction may have an easier way than the one that is given, so the rate may be too low. Its calculated uptake is at least tenfold faster on TiN(100) by all 3 methods."}}, "run_times": {"about": "Measured hours of all the calculations that this pair draws on, most of which other records share. A card is a GPU.", "programs": ["dft", "dft", "PET-MAD-S 1.6.0", "dft-python", "simple-dftd3 1.7"], "r²SCAN+rVV10": {"core_hours": 4409.26}, "rev-vdW-DF2": {"core_hours": 250.23}, "optB88-vdW": {"core_hours": 280.84}, "HSE06-D3(BJ)": {"core_hours": 107.5, "card_hours": 0.03}, "ωB97M-V": {"core_hours": 376.71, "card_hours": 0.06}, "searches, and other runs": {"core_hours": 1056.99, "card_hours": 0.28}}}